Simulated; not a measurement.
{"formula": "V12FeSn3", "space_group": "Pmmm", "property": "magnetic ground state among collinear orders", "method": {"name": "r²SCAN", "program": "dft", "known_error": "On metals of V to Ni other than oxides and halides in our tests, it told rightly whether a magnet has a net moment or is an antiferromagnet in 82 of 96, made strong magnets' net moments 14% too large on average, and gave moments to 13 of 22 that have no magnetic order. Its competing phases and elements may have used any of our builds. Put on one zero, their energies agreed within 0.13 meV per atom in nine of ten, but about one magnetic run in fifty ended in another state."}, "notes": ["The moments are spins alone, and a site's is that within a sphere whose radius is about 0.4 of its atom's shortest bond.", "A label such as V1 counts that element's sites, in the structure's order.", "The values with spin–orbit coupling rest on a further run, with no atom moved and the spins started along c. All the others leave it out.", "Moments that are too large can reverse the polarisation's sign, as they do in iron.", "r²SCAN puts the magnetic metals Cr, Fe and Co too low in energy beside many of their compounds, so one that has been made can seem unstable, most of all where that element is among its competing phases.", "In our tests r²SCAN made most magnetic metals' net moments too large, a few by over half. A weak moment can be several times too large, and even a large one may not be real."], "caution": "Some of these results are doubtful; see the notes after them.", "structure": {"cell": {"a": 4.879, "b": 4.862, "c": 9.743}, "sites": [["V", "2m", 0, 0.2641, 0], ["V", "2n", 0, 0.2454, 0.5], ["V", "2s", 0.5, 0, 0.113], ["V", "2s", 0.5, 0, 0.3688], ["V", "4x", 0.2614, 0.5, 0.2377], ["Fe", "1f", 0.5, 0.5, 0], ["Sn", "1h", 0.5, 0.5, 0.5], ["Sn", "2q", 0, 0, 0.2485]], "relaxed_in": "r²SCAN", "starting_structure": "a guess, made by putting other elements into a known structure and scaling its cell"}, "values": {"magnetic_order": "ferrimagnetic", "kind_of_order_is_decided_in_this_method": false, "net_moment_μB_per_formula_unit": 1.43, "magnetisation_T": 0.072, "site_moments_μB": {"V1": 0.34, "V2": 0.05, "V3": 0.2, "V4": 0.05, "V5": 0.32, "Fe": -2.07}, "spin_polarisation_at_fermi_level_percent": -18, "with_spin_orbit": {"sizes_of_spin_moments_μB": {"V": {"from": 0.04, "to": 0.33}, "Fe": 2.06}, "net_spin_moment_μB_per_formula_unit": 1.46}, "without_it_on_the_same_k_points": {"sizes_of_spin_moments_μB": {"V": {"from": 0.04, "to": 0.33}, "Fe": 2.06}, "net_spin_moment_μB_per_formula_unit": 1.46}, "list_of_orders": [{"order": "spins opposed in all of the Fe–Fe pairs at 9.74 Å", "energy_meV_per_magnetic_atom": -0.9}, {"order": "parallel spins on Fe with V1 and V5 opposed", "energy_meV_per_magnetic_atom": 0}, {"order": "no moments", "energy_meV_per_magnetic_atom": 179}]}, "ground_state": {"method": "r²SCAN", "program": "dft", "energy_above_hull_meV_per_atom": 61}, "notes_on_the_results": {"notes": ["By their coarse meshes of k-points, the list's energies can be several meV off.", "The polarisation is averaged over about 0.1 eV, and is negative since it favours the minority spin.", "The magnetic order is undecided, since the lowest states are too close to rank with confidence. One of them has opposed spins and no net moment, and the values are for another.", "No state is clearly lower than this one, of those found from 20 collinear starts. The list's distances and energies, per Fe, are from rougher runs with fewer k-points, on the structure relaxed from parallel spins. With the two compared states relaxed and with the full k-points, the best other state lies 2.1 meV per Fe lower. That is so slight that the state that parallel spins led to is shown by convention."]}}